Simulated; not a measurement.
{"fragment": "SiH2Cl", "formula": "SiH2Cl", "covered_by": "CH3*, 12 in the cell, or 7.9 a nm²", "face": "TaSi₂(10-12)", "about": "Part of a network of reactions for the thermal atomic layer deposition of TaSi2 on itself. The slab was cut from the crystal at rev-vdW-DF2's lattice (a = 4.800, c = 6.586 Å), and is 7.6 Å thick, with its lowest 52% of atoms held and Si outermost. In rev-vdW-DF2 it had the lowest surface energy of 24 endings of 6 low-index faces that aren't polar, each in its smallest cell, at chemical potentials midway between those of the film's equilibria with its two neighbouring solids. In rev-vdW-DF2's tests of this slab with Cl, CO and an adatom, a finer k-mesh than the energies' moved an energy of adsorption by up to 0.009 eV (0.6%), a wider cell (where the site was the same) by 0.01 eV (0.7%), and more held layers by 0.06 eV (3.8%), where the percentages are of those energies' mean size.", "method": "Plane-wave PAW DFT in our DFT code. rev-vdW-DF2 made the structures and vibrations, from starts that learned potentials proposed, and r²SCAN+rVV10, optB88-vdW and RPBE are single points on those structures. optB88-vdW is close kin to rev-vdW-DF2, so their agreement shows little. RPBE has no dispersion, so it binds large fragments too weakly, to the slab and to each other. A star marks what is adsorbed. Energies are electronic, with no zero-point energy unless they say so. PET-MAD ran with D3 dispersion. The slab is Ta27Si60, with its lowest 45 atoms held, in a cell of 1.53 nm² by 22.5 Å, with a dipole correction. Its k-mesh is 2×2 shifted for structures and 3×3 shifted for energies, which are extrapolated from a Gaussian smearing of 0.2 eV. Each energy had a search for lower electronic states. rev-vdW-DF2's also tested for a magnet, and the other methods have spin only where it found one. In a bond or a structure the slab's atoms are marked (s) and the layer's (l), and z is from the slab's highest atom under the layer alone. Atoms count as bonded within 1.22 times the sum of their covalent radii plus 0.1 Å, and hollows of different stacking aren't told apart. Wavenumbers are with the slab held still, so by the reduced mass the stretch of a bond to one of its atoms is too low, by up to about half where that atom is much the lighter. The layer is held still too, so the stretch of a heavy atom's bond to one of its light atoms can be several times too low. The layer's copies are spectators, and whatever the equation names is added to them. Every structure has that same count, which stay whole on the slab but are arranged anew, and its energy is taken against the layer alone, as its own search arranged it, which needn't be the lowest way. What is added can squeeze the spectators into the rest of a small cell, which can cost more than on a wide face at this coverage. Only a metal atom that is added, bare or in a complex, may bond to spectators, and not if one of its ligands is their like. Any other bond to one counts as another species, and so as another step. Whether such a layer would form, or last at a process's temperature, isn't tested here.", "the_layer_alone_in_rev-vdW-DF2": {"copies_by_their_bonds": {"C to 1 Si": 7, "C to 1 Si and 1 Ta; H to 1 Ta": 3, "C to 1 Ta": 2}, "it_rebuilds_the_face": "It moves atoms of the slab by up to about 1.1 Å."}, "known_errors": ["Against 9 binding energies of H, O and small molecules on Ru, Rh and Ir, derived from measurements, the mean absolute error was 0.33 eV (29% of the mean size) in rev-vdW-DF2, 0.49 (43%) in r²SCAN+rVV10, 0.33 (29%) in optB88-vdW and 0.29 (25%) in RPBE. In rev-vdW-DF2, all of them were too strong. RPBE's error is mostly that of NH₃ and two alkanes, which it binds too weakly or not at all. In rev-vdW-DF2, 7 differences between them of over 0.2 eV (0.61 on average) were 25% off, and 100% had the right sign. So rev-vdW-DF2 missed our pass mark (0.2 eV and 25%, with differences under 50% off and 85% right in sign). Trends between faces are barely tested. No measured case had a halogen, a precursor or a large ligand, or was on Mo or a compound.", "That check is of clean faces. Among spectators only two values were checked, water's binding among O on Ru and CO's barrier to burning among O on Rh (with 0.44 of a layer, against the measured 0.5), and the mean absolute error was 0.18 eV (20% of the mean size) in rev-vdW-DF2, 0.33 (37%) in r²SCAN+rVV10, 0.18 (21%) in optB88-vdW and 0.27 (30%) in RPBE. These are too few for a pass.", "A lower arrangement may exist. A fragment that is no step's reactant has seldom had such a start.", "Of 161 random states and tops on covered faces, a search twice as long from another seed found one lower by over 0.1 eV for 29 (18%), by 1.12 eV at most, and only a higher one for 25. It found one for 1 of the 2 that had none.", "In 14 random cases with no spin in the narrower cells, VASP's r²SCAN+rVV10 gave the saddles' heights over their two ends within 0.008 eV of this program's on average (1.0% of their mean size), and 0.04 eV at worst."], "search": "The learned potential PET-MAD relaxed 118 starts, and then 64 changes to the lowest. Some were set aside, as it broke up (12 starts); one of the slab's atoms left its site (12 starts); a spectator broke up (1 start). Another learned potential relaxed the lowest again. DFT relaxed 3 of the proposed structures.", "reaction": "SiH4(g) + HCl(g) → SiH2Cl* + 1.5 H2(g)", "its_energy_eV": {"covered": {"rev-vdW-DF2": -1.49, "r²SCAN+rVV10": -1.58, "optB88-vdW": -1.37, "RPBE": -0.23, "range": "1.35 eV, 116% of their mean size (0.21 eV without RPBE)", "signs": "agree"}, "clean": {"rev-vdW-DF2": -1.77, "r²SCAN+rVV10": -1.87, "optB88-vdW": -1.58, "RPBE": -0.99}}, "rise_from_the_clean_face_eV": {"rev-vdW-DF2": 0.27, "r²SCAN+rVV10": 0.28, "optB88-vdW": 0.21, "RPBE": 0.76, "range": "0.55 eV, 145% of their mean size (0.07 eV without RPBE)", "signs": "agree"}, "in_rev-vdW-DF2": {"bonded": "Si to 1 Si and 2 Ta; H to 1 Ta (×2)", "bonded_on_the_clean_face": "Si to 2 Si and 2 Ta; H to 1 Ta (×2)", "bonds_to_the_slab_Å": {"Si1–Si(s)": [2.41], "Si1–Ta(s)": [2.51, 2.64], "H2–Ta(s)": [1.82], "H3–Ta(s)": [1.87]}, "own_bonds_Å": {"Si1–H2": 1.89, "Si1–H3": 1.79, "Si1–Cl4": 2.16}, "bader_charge_e": -0.87, "bader_charges_e": {"Si1": 0.75, "H2": -0.38, "H3": -0.5, "Cl4": -0.73}, "work_function_eV": {"the_layer_alone": 3.86, "with_it": 4.01}, "wavenumbers_cm-1": "77 141 176 210 326 342 443 504 549 838 1598 1763", "to_the_nearest_spectators_Å": ["H3–H(l) 1.90", "Cl4–H(l) 2.61", "Cl4–H(l) 2.62"], "structure_Å": "Si1 0.00 0.00 0.15; H2 1.83 0.48 0.24; H3 -0.88 1.56 -0.01; Cl4 0.11 0.32 2.28; Ta(s) -1.38 1.17 -1.77; Ta(s) 1.86 0.08 -1.53; Si(s) -2.05 -1.23 -0.14; H(l) -0.63 3.04 1.14; H(l) 1.54 2.42 1.70; H(l) -1.93 -1.32 2.42"}, "notes_on_the_results": {"doubts": ["SiH2Cl*, with the layer, moves an atom of the slab by about 1.51 Å, so it doesn't simply lie on the face as that was cut."]}, "run_times": ["a search for a fragment's layers with the learned potential PET-MAD (167 atoms): 6,184 s on 16 vCPUs (AMD EPYC).", "anneals by molecular dynamics, and relaxations with a learned potential, and not DFT (135 atoms): 141 s on one shared H100.", "relaxations with a learned potential, and not DFT, 2 runs (135 to 139 atoms): 1 to 2 s each on one shared H100.", "rev-vdW-DF2 relaxation of a slab in our DFT code, 8 runs (135 to 139 atoms): 178 to 483 s each on 16 vCPUs (AMD EPYC, Intel Xeon).", "rev-vdW-DF2 single point on a slab in our DFT code, with a search for lower electronic states, 4 runs (135 to 139 atoms): 32 to 857 s each on 16 vCPUs (AMD EPYC, Intel Xeon).", "a search for a fragment's poses with the learned potential PET-MAD (91 atoms): 134 s on 16 vCPUs (AMD EPYC).", "a search for a fragment's poses among spectators with the learned potential PET-MAD (139 atoms): 1,663 s on 16 vCPUs (Intel Xeon).", "r²SCAN+rVV10 single point on a slab in our DFT code, with a search for lower electronic states, 2 runs (135 to 139 atoms): 205 to 357 s each on 16 vCPUs (AMD EPYC, Intel Xeon).", "optB88-vdW single point on a slab in our DFT code, with a search for lower electronic states, 2 runs (135 to 139 atoms): 75 to 185 s each on 16 vCPUs (AMD EPYC, Intel Xeon).", "RPBE single point on a slab in our DFT code, with a search for lower electronic states, 2 runs (135 to 139 atoms): 78 to 89 s each on 16 vCPUs (Intel Xeon).", "rev-vdW-DF2 force constants of an adsorbate by finite differences in our DFT code (139 atoms): 753 s on 16 vCPUs (Intel Xeon)."]}